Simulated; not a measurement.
{"material": "amorphous SiO₂/largely crystalline HfO₂ with an oxide layer of P, at 10.9×10¹⁴ cations/cm²", "family": "thinner and thicker dipole layers between amorphous silica and largely crystalline hafnia", "design": {"dopant": "P", "codopant": null, "share": 50, "cations": 12}, "added_cations_1e14_per_cm2": {"P": 10.88}, "method": "Learned potentials made this structure. NEP89 quenched the two films, and PET-MAD relaxed them, and then, with every mass set to 25 u, melted the middle of the stack at 5000 K, held it at 3200 K for 4.5 ps, cooled it to 1400 K in 9 ps and then to 100 K, and relaxed it. r²SCAN at 500 eV (PAW, Γ point, dipole correction) then relaxed it for up to 12 steps, towards 0.12 eV/Å. Atoms tagged 0 stayed where the potentials put them, and those tagged 2 moved as one body. The undoped stacks' and crystalline oxides' values were calculated beforehand in the DFT code, with the same PAW files. A threshold shift is the vacuum step of a blank, which is the same stack with a layer of HfO₂, less this stack's. In trials with P alone, at eight cations a cell, no chain of bonds joined the silica to the hafnia in 3 of 16 cells. The shift of such a cell is that of two separate faces with the oxide between them, and not of a bonded gate stack. The blank's layer has as many cations as this one. What HSE06 adds to the blank is taken from a blank with eight. No cell was tested for whether bonds still join the silica to the hafnia.", "check_against_measurements": "At this dose the method failed its check. With La, Al and Y, mean shifts from the blank were 0.37 V off, where predicting no shift gives 0.29, though the three came out in the measured order. From the stack with no layer, which wasn't the check's zero, they were 0.20 V off. The measured values were interpolated or scaled from other doses, and the other elements and quantities are unchecked at this one. No measured shift was compared for P.", "limits": "There is no silicon channel, gate metal or fixed charge, and the layer was put at the interface by hand. The potentials have no explicit long-range electrostatics. PET-MAD's energies favour large dipoles more than r²SCAN's do, so it probably exaggerates differences between layers. The slab's free faces can set its gap. The melt's height is fixed by an assumed volume for each oxide, which the added thickness mostly repeats.", "note": "This is one small glass. Its step scatters from glass to glass by 0.6 to 1.2 V, depending on the layer, so only the mean of many is a prediction. A state's shares are as the DFT code divides it among the atoms, and another division would give other shares.", "zero_of_the_shifts": "The blank only adds HfO₂ to HfO₂, which should shift nothing, yet its vacuum step lies 0.41 ± 0.05 V from that of the stack with no layer, for an unknown cause. So the zero of these shifts is unsure by about that much, and those from the blank were mostly more negative than the measured ones.", "threshold_shift_of_all_cells_V": {"mean": -1.039, "standard_error": 0.156, "cells": 119, "mean_from_the_stack_with_no_layer": -0.634}, "r2SCAN": {"vacuum_step_hafnia_less_silica_eV": -1.896, "slab_gap_eV": 3.728, "highest_filled_state_shares": {"O": 0.95, "Si": 0.0, "Hf": 0.01, "P": 0.04}, "lowest_empty_state_shares": {"O": 0.41, "Si": 0.0, "Hf": 0.59, "P": 0.0}, "threshold_shift_V": -0.175, "largest_force_left_eV_per_angstrom": 0.075, "dopants": {"P": {"effective_coordination_number": 3.83, "oxygen_bond_angstrom": 1.533, "share_of_its_oxygens_on_Si": 0.05, "share_of_its_oxygens_on_Hf": 0.66}}, "Si_O_Si_bridges": 47, "oxygens_on_one_Si": 2, "O_O_bonds": 0}, "structure_from_the_learned_potentials": {"cell_angstrom": [10.5, 10.5, 33.0], "elements": "O O O Si O O Si Si O O O O O O Si O O Si Si O O O Si O O Si Si Si Si O O O Si Si O O O O O O O O O Si O Si O O O O O O Si Si Si O Si O Si O Si O O Si O Si Si O O O O O O O Hf Hf O O O Hf O O O Hf O Hf Hf O O O O Hf O Hf O O Hf O Hf O Hf O O Hf O Hf O O O O O O Hf O O O O Hf Hf Hf O O O O O Hf O Hf O O O Hf Hf Hf O O Hf O Hf O O O O O O O O O O O O O P O O O O O P P O P O O O O P O P P O P O P O O O O O P P O O P O O", "tags": "010101000100110001111001111100000010100001110011001100111000000011110011212111122111122221111111211112222122122221112211222111121211211221221121111111111111111111111111111111111111111111", "positions_angstrom": [[1.491, 1.993, 9.1], [2.078, 4.311, 10.451], [9.067, 2.102, 5.594], [4.863, 9.088, 11.826], [9.126, 8.83, 7.752], [2.644, 6.058, 12.397], [10.117, 4.784, 8.476], [3.852, 3.66, 6.763], [1.049, 8.034, 7.818], [5.078, 8.224, 10.49], [8.272, 7.332, 5.751], [5.706, 0.946, 8.321], [7.449, 2.169, 9.985], [0.336, 10.124, 9.344], [5.2, 6.271, 7.378], [8.322, 10.027, 5.556], [3.523, 3.583, 8.323], [0.72, 0.972, 10.13], [1.874, 4.714, 11.996], [0.346, 4.783, 12.428], [8.895, 9.041, 12.013], [2.605, 4.09, 5.851], [10.39, 8.672, 8.754], [1.806, 0.653, 11.336], [8.992, 6.406, 11.929], [8.455, 2.159, 11.273], [7.603, 9.973, 11.729], [9.481, 4.893, 11.592], [1.323, 4.971, 6.225], [8.034, 4.657, 5.948], [4.728, 7.453, 6.372], [4.507, 6.543, 8.825], [7.152, 0.854, 9.072], [3.943, 8.838, 6.668], [2.535, 7.72, 10.346], [4.949, 4.838, 6.673], [9.913, 4.765, 10.037], [9.481, 3.463, 7.772], [6.614, 1.457, 5.875], [8.233, 0.871, 7.853], [0.058, 4.29, 5.486], [7.327, 10.092, 10.1], [2.386, 3.5, 12.937], [3.887, 7.867, 9.462], [1.112, 4.947, 7.853], [1.286, 8.006, 6.206], [9.937, 1.708, 10.754], [3.668, 2.348, 10.587], [4.82, 10.1, 6.241], [6.773, 6.34, 7.639], [8.506, 3.651, 11.911], [10.039, 7.738, 10.001], [9.26, 3.594, 6.155], [5.319, 1.043, 6.731], [2.656, 3.08, 9.557], [5.19, 10.037, 17.947], [3.338, 1.131, 11.561], [9.29, 6.03, 7.836], [9.034, 8.709, 6.127], [0.013, 8.662, 5.478], [8.076, 6.075, 6.755], [2.578, 8.879, 5.817], [1.52, 6.485, 5.728], [8.101, 0.973, 6.23], [6.32, 9.294, 12.497], [2.363, 7.594, 11.966], [9.811, 7.785, 11.601], [0.799, 7.926, 12.294], [3.565, 8.89, 8.247], [4.25, 2.17, 6.335], [4.417, 0.023, 11.258], [7.895, 0.982, 12.256], [6.863, 5.34, 26.816], [1.901, 0.615, 23.351], [4.151, 5.577, 26.916], [4.691, 9.412, 23.131], [3.02, 3.431, 20.65], [0.389, 9.369, 22.37], [6.402, 5.793, 22.716], [4.267, 1.674, 26.955], [8.175, 0.225, 26.958], [4.396, 0.729, 22.508], [7.72, 3.874, 23.815], [0.825, 0.181, 17.388], [2.611, 0.552, 17.913], [6.932, 7.267, 26.129], [1.369, 3.533, 25.346], [5.229, 7.29, 27.349], [10.448, 3.457, 26.935], [4.737, 5.281, 20.677], [8.456, 4.82, 21.093], [8.559, 4.914, 18.686], [10.408, 4.3, 19.68], [8.658, 9.162, 22.949], [8.173, 1.327, 24.606], [10.012, 3.009, 21.872], [9.525, 9.047, 26.751], [2.414, 6.725, 23.853], [1.186, 7.294, 22.303], [7.932, 7.57, 21.857], [8.402, 2.147, 22.771], [7.991, 8.025, 27.522], [8.278, 6.15, 24.985], [9.141, 5.076, 26.509], [5.658, 1.923, 25.522], [4.347, 5.648, 23.042], [2.681, 2.083, 25.874], [4.861, 5.364, 25.101], [9.975, 7.396, 23.383], [2.297, 4.989, 26.353], [2.946, 10.466, 27.115], [8.45, 8.98, 25.04], [6.353, 3.845, 25.367], [7.484, 0.523, 19.822], [3.413, 9.518, 24.767], [2.013, 3.448, 23.496], [10.224, 6.736, 26.995], [4.14, 8.904, 26.585], [4.295, 1.515, 17.792], [3.177, 2.335, 22.384], [4.598, 3.624, 27.43], [5.459, 10.484, 27.075], [7.986, 3.264, 26.414], [4.865, 7.631, 22.123], [6.786, 5.774, 19.064], [8.493, 5.854, 23.037], [8.93, 0.401, 22.132], [9.352, 1.769, 26.292], [0.316, 2.001, 16.543], [0.173, 0.319, 26.903], [6.707, 9.905, 23.292], [6.287, 6.778, 20.843], [6.795, 0.084, 25.45], [6.196, 5.665, 16.884], [0.374, 8.745, 18.058], [2.844, 7.317, 26.811], [1.654, 0.187, 25.382], [6.103, 8.394, 19.579], [1.26, 6.794, 25.604], [5.765, 8.738, 25.182], [0.258, 1.778, 24.864], [0.038, 5.117, 24.956], [0.802, 8.763, 25.718], [4.553, 3.7, 23.0], [5.896, 5.416, 14.853], [6.917, 2.312, 21.408], [2.278, 2.191, 15.1], [5.548, 4.271, 12.548], [1.742, 5.014, 16.761], [9.39, 6.825, 18.834], [4.208, 5.567, 17.238], [6.06, 7.771, 17.11], [6.121, 8.885, 18.126], [7.652, 9.482, 17.901], [3.348, 3.289, 17.793], [5.497, 1.958, 19.401], [4.193, 3.605, 14.614], [8.141, 5.217, 16.865], [2.941, 4.761, 17.547], [10.234, 7.999, 19.212], [2.672, 9.02, 22.089], [3.147, 2.699, 13.96], [0.012, 1.983, 13.899], [3.682, 1.499, 13.16], [2.621, 5.775, 21.562], [9.567, 0.613, 18.426], [6.508, 2.392, 16.025], [6.051, 3.557, 16.946], [8.498, 10.238, 18.961], [5.645, 4.186, 13.995], [3.573, 8.477, 12.648], [6.914, 2.059, 19.914], [9.154, 9.111, 19.85], [0.69, 1.574, 15.116], [0.704, 7.675, 20.315], [7.735, 1.674, 16.36], [7.837, 2.958, 19.145], [1.806, 0.702, 20.964], [0.044, 5.426, 22.048], [9.962, 4.339, 21.117], [3.257, 4.917, 20.442], [2.665, 5.351, 19.097], [5.208, 1.493, 16.019], [1.665, 10.229, 22.091], [6.584, 3.016, 14.527], [0.971, 0.044, 15.375]]}, "structure_after_r2SCAN": {"cell_angstrom": [10.5, 10.5, 33.0], "elements": "O O O Si O O Si Si O O O O O O Si O O Si Si O O O Si O O Si Si Si Si O O O Si Si O O O O O O O O O Si O Si O O O O O O Si Si Si O Si O Si O Si O O Si O Si Si O O O O O O O Hf Hf O O O Hf O O O Hf O Hf Hf O O O O Hf O Hf O O Hf O Hf O Hf O O Hf O Hf O O O O O O Hf O O O O Hf Hf Hf O O O O O Hf O Hf O O O Hf Hf Hf O O Hf O Hf O O O O O O O O O O O O O P O O O O O P P O P O O O O P O P P O P O P O O O O O P P O O P O O", "tags": "010101000100110001111001111100000010100001110011001100111000000011110011212111122111122221111111211112222122122221112211222111121211211221221121111111111111111111111111111111111111111111", "positions_angstrom": [[1.491, 1.993, 9.1], [2.118, 4.238, 10.541], [9.067, 2.102, 5.594], [4.87, 9.063, 11.828], [9.126, 8.83, 7.752], [2.646, 6.037, 12.414], [10.117, 4.784, 8.476], [3.852, 3.66, 6.763], [1.049, 8.034, 7.818], [5.084, 8.206, 10.492], [8.272, 7.332, 5.751], [5.706, 0.946, 8.321], [7.446, 2.17, 9.983], [0.332, 10.124, 9.337], [5.2, 6.271, 7.378], [8.322, 10.027, 5.556], [3.523, 3.583, 8.323], [0.715, 0.969, 10.12], [1.907, 4.656, 12.081], [0.364, 4.682, 12.459], [8.892, 9.02, 12.004], [2.605, 4.09, 5.851], [10.39, 8.672, 8.754], [1.803, 0.643, 11.316], [9.046, 6.377, 11.945], [8.451, 2.146, 11.268], [7.605, 9.96, 11.725], [9.518, 4.863, 11.599], [1.323, 4.971, 6.225], [8.034, 4.657, 5.948], [4.728, 7.453, 6.372], [4.507, 6.543, 8.825], [7.152, 0.854, 9.072], [3.943, 8.838, 6.668], [2.544, 7.699, 10.351], [4.949, 4.838, 6.673], [9.955, 4.755, 10.045], [9.481, 3.463, 7.772], [6.614, 1.457, 5.875], [8.233, 0.871, 7.853], [0.058, 4.29, 5.486], [7.327, 10.089, 10.098], [2.444, 3.546, 13.155], [3.889, 7.864, 9.462], [1.112, 4.947, 7.853], [1.286, 8.006, 6.206], [9.934, 1.698, 10.753], [3.697, 2.308, 10.574], [4.82, 10.1, 6.241], [6.773, 6.34, 7.639], [8.525, 3.632, 11.911], [10.049, 7.734, 10.002], [9.26, 3.594, 6.155], [5.319, 1.043, 6.731], [2.673, 3.057, 9.564], [5.355, 9.486, 18.195], [3.34, 1.093, 11.539], [9.29, 6.03, 7.836], [9.034, 8.709, 6.127], [0.013, 8.662, 5.478], [8.076, 6.075, 6.755], [2.578, 8.879, 5.817], [1.52, 6.485, 5.728], [8.101, 0.973, 6.23], [6.322, 9.288, 12.498], [2.368, 7.572, 11.969], [9.825, 7.773, 11.601], [0.809, 7.917, 12.296], [3.565, 8.89, 8.247], [4.25, 2.17, 6.335], [4.419, -0.012, 11.24], [7.896, 0.969, 12.251], [6.93, 4.761, 27.131], [1.975, 0.044, 23.677], [4.218, 4.998, 27.231], [4.772, 8.816, 23.462], [3.169, 2.848, 20.979], [0.513, 8.794, 22.653], [6.516, 5.225, 23.028], [4.334, 1.095, 27.27], [8.242, -0.354, 27.273], [4.502, 0.163, 22.933], [7.825, 3.294, 24.129], [0.989, -0.378, 17.433], [2.719, 0.012, 18.091], [6.999, 6.688, 26.444], [1.436, 2.954, 25.662], [5.296, 6.711, 27.664], [10.515, 2.878, 27.25], [4.88, 4.707, 20.959], [8.597, 4.245, 21.407], [8.746, 4.397, 19.006], [10.566, 3.725, 20.01], [8.744, 8.566, 23.266], [8.226, 0.75, 24.926], [10.14, 2.436, 22.194], [9.592, 8.468, 27.066], [2.482, 6.167, 24.168], [1.298, 6.725, 22.597], [8.06, 6.979, 22.151], [8.53, 1.565, 23.094], [8.058, 7.446, 27.837], [8.345, 5.571, 25.3], [9.208, 4.498, 26.824], [5.725, 1.344, 25.837], [4.477, 5.059, 23.352], [2.748, 1.504, 26.188], [4.928, 4.785, 25.416], [10.09, 6.815, 23.707], [2.364, 4.41, 26.668], [3.012, 9.887, 27.43], [8.517, 8.401, 25.355], [6.42, 3.266, 25.682], [7.743, -0.007, 20.059], [3.474, 8.929, 25.091], [2.12, 2.874, 23.82], [10.291, 6.158, 27.31], [4.207, 8.324, 26.9], [4.44, 0.936, 18.043], [3.281, 1.755, 22.72], [4.665, 3.045, 27.745], [5.526, 9.905, 27.39], [8.053, 2.685, 26.729], [4.974, 7.057, 22.42], [6.969, 5.239, 19.375], [8.614, 5.256, 23.366], [9.035, -0.186, 22.48], [9.419, 1.19, 26.607], [0.405, 1.459, 16.656], [0.24, -0.26, 27.218], [6.806, 9.279, 23.594], [6.406, 6.229, 21.147], [6.862, -0.495, 25.764], [6.366, 5.107, 17.195], [0.616, 8.21, 18.274], [2.911, 6.738, 27.126], [1.721, -0.392, 25.697], [6.244, 7.859, 19.875], [1.327, 6.215, 25.919], [5.832, 8.159, 25.497], [0.307, 1.209, 25.165], [0.09, 4.527, 25.258], [0.869, 8.184, 26.033], [4.676, 3.116, 23.338], [6.092, 4.944, 15.159], [7.105, 1.74, 21.66], [2.302, 1.968, 15.176], [5.713, 3.928, 12.803], [1.956, 4.463, 17.041], [9.619, 6.302, 19.056], [4.395, 5.004, 17.616], [6.208, 7.202, 17.415], [6.278, 8.328, 18.413], [7.807, 8.901, 18.169], [3.515, 2.719, 18.109], [5.692, 1.357, 19.642], [4.272, 3.291, 14.809], [8.302, 4.628, 17.187], [3.12, 4.194, 17.873], [10.471, 7.474, 19.439], [2.805, 8.463, 22.407], [3.147, 2.561, 14.06], [0.092, 1.497, 14.013], [3.636, 1.431, 13.146], [2.763, 5.194, 21.874], [9.735, 0.027, 18.512], [6.551, 1.848, 16.209], [6.179, 3.002, 17.173], [8.704, 9.687, 19.165], [5.768, 3.772, 14.245], [3.577, 8.458, 12.65], [7.103, 1.502, 20.162], [9.396, 8.593, 20.064], [0.829, 1.139, 15.213], [0.912, 7.144, 20.566], [7.742, 1.054, 16.493], [8.0, 2.426, 19.395], [1.972, 0.151, 21.3], [0.186, 4.855, 22.356], [10.1, 3.762, 21.439], [3.398, 4.334, 20.758], [2.79, 4.753, 19.414], [5.211, 1.004, 16.217], [1.79, 9.66, 22.409], [6.611, 2.516, 14.733], [1.276, -0.366, 15.426]]}, "run_times": ["melt and quench of 2 cells with the learned potential PET-MAD, 64 runs (186 atoms): 3,452 to 8,199 s each on 4 vCPUs (AMD EPYC, Intel Xeon).", "r²SCAN relaxation, 126 runs (186 atoms): 158 to 898 s each on 16 vCPUs (AMD EPYC, Intel Xeon).", "HSE06 single point, 4 runs (186 atoms): 742 to 1,096 s each on 16 vCPUs (AMD EPYC)."]}